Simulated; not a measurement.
{"formula": "C24H14O", "space_group": "P2_1", "property": "refractive index and optical absorption", "method": {"name": "r²SCAN+rVV10 by independent particles, moved to HSE06's gap, without excitons, local fields, phonons or spin–orbit coupling", "program": "dft", "known_error": "In our tests on three crystals of molecules or rare-gas atoms the refractive index was 6 to 9% too high, partly because their relaxed cells are denser than the measured ones."}, "notes": ["Local fields, which are strong in a molecule or a molecular ion, would lower the index most along its bonds, and can halve the birefringence, though they hardly changed a carbonate's.", "The onsets rest on HSE06's gap, which is too narrow in such crystals, and leave out excitons, which lower a real edge and so take back much of that error, or reverse it. In our two tests, that gap lay 0.3 and 0.4 eV above the measured edge of absorption.", "Coordinates of k are in the reciprocal axes of the conventional cell.", "The remaining notes are on the crystal's structure and ground state.", "In a crystal of molecules, the gap in r²SCAN+rVV10 was typically 35 to 45% narrower than by G₀W₀ in our tests."], "values": {"refractive_index_at_long_wavelengths": 2.11, "electronic_permittivity": 4.46, "refractive_index_at_589_nm": 2.36, "refractive_index_at_589_nm_by_polarisation": {"at 31° from c": 2.22, "along b": 2.29, "at 20° from a": 2.54}, "birefringence_at_long_wavelengths": 0.278, "birefringence_at_589_nm": 0.323, "abbe_number": null, "onset_of_direct_absorption_at_1_per_μm_eV": 2.68, "onset_above_band_gap_eV": 0.03, "onset_of_direct_absorption_at_10_per_μm_eV": 2.7, "direct_absorption_at_589_nm_per_μm": 0, "efficiency_of_an_ideal_solar_cell_0.5_μm_thick_by_direct_absorption_percent": 9.0}, "structure": {"cell": {"a": 11.006, "b": 4.86, "c": 13.529, "beta": 101.01}, "sites": [["C", "2a", 0.0031, 0.0021, 0.3024], ["C", "2a", 0.0199, 0.5, 0.1075], ["C", "2a", 0.0236, 0.164, 0.8228], ["C", "2a", 0.0591, 0.8578, 0.2317], ["C", "2a", 0.079, 0.192, 0.3622], ["C", "2a", 0.1245, 0.3953, 0.7105], ["C", "2a", 0.1416, 0.5358, 0.0911], ["C", "2a", 0.1394, 0.1916, 0.7856], ["C", "2a", 0.1802, 0.8958, 0.2161], ["C", "2a", 0.2017, 0.2387, 0.3465], ["C", "2a", 0.2203, 0.7311, 0.1428], ["C", "2a", 0.2208, 0.6828, 0.5923], ["C", "2a", 0.2261, 0.4668, 0.663], ["C", "2a", 0.2516, 0.0982, 0.2762], ["C", "2a", 0.254, 0.0496, 0.8165], ["C", "2a", 0.2715, 0.8504, 0.8936], ["C", "2a", 0.3188, 0.7414, 0.5457], ["C", "2a", 0.3393, 0.3164, 0.6892], ["C", "2a", 0.354, 0.1087, 0.7671], ["C", "2a", 0.3817, 0.7115, 0.9211], ["C", "2a", 0.4274, 0.5864, 0.5683], ["C", "2a", 0.4364, 0.3792, 0.6388], ["C", "2a", 0.4656, 0.9632, 0.7968], ["C", "2a", 0.4799, 0.7682, 0.872], ["H", "2a", 0.0349, 0.8411, 0.9356], ["H", "2a", 0.1063, 0.4537, 0.4704], ["H", "2a", 0.1389, 0.8099, 0.5763], ["H", "2a", 0.1731, 0.4043, 0.0362], ["H", "2a", 0.1969, 0.804, 0.9322], ["H", "2a", 0.2561, 0.3933, 0.3933], ["H", "2a", 0.313, 0.757, 0.1278], ["H", "2a", 0.3109, 0.9094, 0.4921], ["H", "2a", 0.3456, 0.1403, 0.2671], ["H", "2a", 0.3927, 0.5576, 0.9801], ["H", "2a", 0.4331, 0.1588, 0.1065], ["H", "2a", 0.4572, 0.5038, 0.2399], ["H", "2a", 0.5048, 0.6304, 0.5318], ["H", "2a", 0.4781, 0.7633, 0.3442], ["O", "2a", 0.0406, 0.3349, 0.4358]], "relaxed_in": "r²SCAN+rVV10", "starting_structure": "a measured one from the Crystallography Open Database"}, "ground_state": {"method": "r²SCAN+rVV10", "program": "dft", "energy_above_hull_meV_per_atom": 167, "magnetic_order": "none"}, "notes_on_the_results": {"notes": ["Every transition is moved up by 0.54 eV, which makes the least direct gap 2.68 eV, as in HSE06. The band gap in HSE06 is 2.65 eV, and without phonons nothing is absorbed between the two.", "The transition across r²SCAN+rVV10's least direct gap, at a point near k = (0.17, 0, 0.33), is weak: its Kane energy 2|p|²/m is 0.36 eV, as a mean over polarisations. The first transition at that point whose mean Kane energy is 1 eV or more lies 0.67 eV higher. But absorption is strong just above that gap, so the transition across the least direct gap doesn't describe the edge.", "The polarisations' onsets lie close together: their spread, from where one reaches 1 per μm to where all do, is 0.02 eV.", "Up to 10 eV, the mean ε₂, smoothed by 0.1 eV, has 6 peaks, of which the lowest in energy and the most prominent are 4.9 at 2.8 eV, 4.6 at 3.7 eV, 6.2 at 4.4 eV and 4.0 at 5.1 eV.", "The mean index rises by 0.4292 from 656 to 486 nm, for an Abbe number of 3.2, which doesn't count, since the crystal absorbs at or near those wavelengths.", "Sunlight (AM1.5G) offers 4.5 mA/cm² above the band gap of 2.65 eV, of which a film 500 nm thick on a mirror, with no reflection at its front, absorbs 4.2. With only the radiative loss of a perfect absorber with that gap, a film's efficiency would be 9.0%."]}, "run_times": {"this_property": ["HSE06 single point with band energies (78 atoms, 18 k-points, bands at 8 k-points): 94 s on 32 vCPUs (Intel Xeon).", "r²SCAN+rVV10 single point with independent-particle optics (78 atoms, 24 k-points, 12-point k-mesh for the optics, 295 bands, k·p interpolation between the k-points): 81 s on 16 vCPUs (Intel Xeon).", "r²SCAN+rVV10 single point with independent-particle optics (78 atoms, 24 k-points, 1 k-point for the optics, 99 empty bands): 1.7 min on 16 vCPUs (Intel Xeon).", "Together these used 98 vCPU-minutes."]}}